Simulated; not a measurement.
{"formula": "NiSiO3", "space_group": "C2/c", "property": "magnetic ordering temperature, exchange couplings and magnons", "method": {"name": "r²SCAN+U (U = 2.4 eV on Ni) fit to collinear orders' energies, with a classical Monte Carlo", "program": "The DFT code and UppASD 6.0.2", "known_error": "On oxides and fluorides with a U it was mostly too low, and came within a quarter of the measured ordering temperature for 7 of 9 in our first test but only 1 of 11 in a second, where it gave 0.1 to 2 times the measured one, and it was far too high for a ferromagnetic iodide."}, "notes": ["These values belong to the calculated collinear order, which may well not be the real one, and another order would have others.", "The couplings are from the energies of collinear orders, with the relaxed crystal held. 25 runs were made, in cells of up to 40 atoms. The k-meshes have 24 to 45 points.", "The Curie–Weiss temperature is much rougher than an ordering temperature, and can have the wrong sign where couplings compete.", "A coupling's neighbours are the number of such pairs that an atom of its first site has, on average.", "With the same couplings, quantum spins S would have mean-field and Curie–Weiss temperatures (S + 1)/S times as large as these classical ones.", "With a U the couplings and magnons may still be too strong. Classical spins order too low, which can hide that in the temperature.", "An element's sites are numbered as they come in the structure.", "The remaining notes are on the crystal's structure and ground state.", "In our tests on oxides of divalent Mn or Ni, the gap in r²SCAN with a U was mostly too narrow, by up to 1.8 eV.", "r²SCAN+U can choose the wrong magnetic order, or give one to a crystal that really has none."], "structure": {"cell": {"a": 10.001, "b": 8.779, "c": 5.296, "beta": 112.58}, "sites": [["Ni", "4e", 0, 0.0949, 0.25], ["Ni", "4e", 0, 0.7449, 0.25], ["Si", "8f", 0.2063, 0.4099, 0.2017], ["O", "8f", 0.1177, 0.0913, 0.6648], ["O", "8f", 0.123, 0.2506, 0.1537], ["O", "8f", 0.1512, 0.475, 0.8856]], "relaxed_in": "r²SCAN+U (U = 2.4 eV on Ni)", "starting_structure": "a calculated one from the Open Quantum Materials Database"}, "values": {"neel_temperature_K": 16, "mean_field_temperature_K": 38, "curie_weiss_temperature_K": 28, "model_keeps_the_order": null, "magnon_bandwidth_meV": null, "mean_spins_with_what_they_induce_μB": {"Ni1": 2.0, "Ni2": 2.0}, "chief_couplings": [{"pair": "Ni1–Ni2", "distance_Å": 3.0, "neighbours": 2, "spins": "parallel", "J_meV": 2.58}, {"pair": "Ni1–Ni2", "distance_Å": 3.07, "neighbours": 1, "spins": "parallel", "J_meV": 2.31}, {"pair": "Ni1–Ni2", "distance_Å": 5.17, "neighbours": 2, "spins": "opposed", "J_meV": 0.01}, {"pair": "Ni1–Ni2", "distance_Å": 5.55, "neighbours": 2, "spins": "opposed", "J_meV": -0.23}, {"pair": "Ni1–Ni2", "distance_Å": 6.12, "neighbours": 2, "spins": "parallel", "J_meV": -0.17}, {"pair": "Ni1–Ni1", "distance_Å": 3.13, "neighbours": 2, "spins": "parallel", "J_meV": 1.54}, {"pair": "Ni1–Ni1", "distance_Å": 5.3, "neighbours": 2, "spins": "parallel", "J_meV": 0.1}, {"pair": "Ni1–Ni1", "distance_Å": 5.41, "neighbours": 2, "spins": "opposed", "J_meV": -0.15}, {"pair": "Ni1–Ni1", "distance_Å": 6.65, "neighbours": 4, "spins": "opposed", "J_meV": -0.2}, {"pair": "Ni2–Ni2", "distance_Å": 4.68, "neighbours": 2, "spins": "opposed", "J_meV": 0.05}, {"pair": "Ni2–Ni2", "distance_Å": 5.05, "neighbours": 2, "spins": "parallel", "J_meV": -0.32}, {"pair": "Ni2–Ni2", "distance_Å": 5.3, "neighbours": 2, "spins": "parallel", "J_meV": -0.11}, {"pair": "Ni2–Ni2", "distance_Å": 6.5, "neighbours": 2, "spins": "opposed", "J_meV": -0.08}]}, "ground_state": {"method": "r²SCAN+U", "program": "dft", "energy_above_hull_meV_per_atom": 22, "magnetic_order": "antiferromagnetic"}, "notes_on_the_results": {"notes": ["They are fitted to E = −Σ J e·e over pairs of unit vectors, so a positive J favours parallel spins. There are 16 couplings, out to 6.7 Å, which take in those of longer bonds. Of the couplings, 3 are too small to tell from none, and taken as none. The fit misses the energies by 0.02 meV per spin, where those energies span 7.7 meV per spin.", "All of one atom's couplings add up to: Ni1 +12.0, Ni2 +6.77 meV. In such a sum each counts as positive where it favours this order. In the model, parallel spins lie 1.0 meV per spin above this order, with the structure held.", "Cooled in UppASD, the model ends in a spiral or canted state, 0.02 meV per spin below this order. That gain is 0.4% of the cooled state's energy. In that state the Ni2–Ni2 pairs at 5.05 Å that are parallel in this order have a mean cosine of +0.20, and the Ni1–Ni2 pairs at 5.55 Å that are opposed in this order have a mean cosine of −0.79. The gain is under twice what the fit misses its own energies by, so it doesn't show which state is really lower.", "In a classical Monte Carlo (UppASD) the cooled state orders at 16 K, against 38 K in mean field. That state isn't the collinear order that was calculated, but is nearly level with it and has no net moment either, so its temperatures are taken for the crystal's."]}, "run_times": {"this_property": ["r²SCAN+U single point, 20 runs (40 atoms, spin-polarised): from 8 s (24 k-points) to 38 s (30 k-points) on 16 vCPUs (AMD EPYC), summing to 6.5 min.", "r²SCAN+U single point, 5 runs (20 atoms, 45 k-points, spin-polarised): 12 to 26 s each on 4 vCPUs (AMD EPYC), summing to 1.7 min.", "UppASD, classical Heisenberg Monte Carlo temperature scan with the model's ground state (8 spins and 72 couplings per cell, supercells of some thousands of spins): 25 s on 16 vCPUs (AMD EPYC).", "Together these used 1.9 vCPU-hours."]}}